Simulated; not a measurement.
{"material": "Ni₃Sn₄ with Ga on 1 of 12 Sn sites", "family": "alloyed compounds of solder joints and wire bonds", "design": {"compound": "Ni3Sn4", "pad_additive": "none", "pad_percent": 10, "solder_additive": "Ga", "solder_percent": 10}, "formula": "Ni9Sn11Ga", "started_from": "a measured structure of the plain compound (Jeitschko and Jaberg, Acta Crystallographica B 38, 598, 1982; Crystallography Open Database 2106093)", "space_group_of_that_start": "C2/m", "method": "r²SCAN, at 0 K, with the cell and atoms relaxed and without spin–orbit coupling", "check_against_measurements": {"summary": "For plain compounds the change of volume passed its check against diffraction, where differences between two missed by 1.6 percentage points (root mean square, 106 crystals), or 2.1 for those of Fe and Co (19). So did an additive's effect on it in alloys without Fe or Co, missing by 0.8 in 10 series. The heat was compared with calorimetry on 52 crystals, and on 11 additions, whose effects it missed by 3.7 kJ for each mole of atoms, against a bar of 2.5, and the energy above rivals is unchecked.", "properties": {"change of volume": {"bar": "missed, with an error in an additive's effect of 1.01 percentage points in alloys with Fe or Co, the only ones that missed, against a bar of 1 and 1.7 for predicting no change", "least_change_taken_as_resolved": "2.2 percentage points"}, "heat of reaction": {"bar": "missed, with an error in a change of 11 kJ for each mole of atoms, against a bar of 8 and 27 for predicting no change", "least_change_taken_as_resolved": "11.1 kJ/mol of atoms"}}}, "warnings": "The compound is in the lowest of the ordered structures that were tried, which isn't always the one that is known, and it may form only when hot or under pressure. Most measured compounds of Cu, Ni, Fe and Co give out more heat than is calculated, so a positive heat needn't mean that one doesn't form. The rivals are the elements and a list of binary compounds, calculated in the same way, with no solid solutions or ternary compounds. Phonons aren't tested.", "volume_change_on_forming_from_the_solid_elements_percent": -12.15, "heat_of_formation_kJ_per_mole_of_atoms": -23.4, "energy_above_its_rivals_kJ_per_mole_of_atoms": 1.72, "rivals_lowest_mixture_by_shares_of_the_atoms": {"Ni2Ga3": 0.079, "Ni3Sn4": 0.889, "NiSn": 0.032}, "largest_move_of_an_atom_on_relaxing_angstrom": 0.09, "largest_strain_of_the_cells_shape_percent": 0.5, "passes_the_test_of_stability": true, "test_of_stability": "On relaxing, no atom moves by over 0.6 Å and the cell's shape strains by at most 12%. The crystal also lies at most 5 kJ for each mole of atoms above its rivals, or, if the compound without additives already lies above its own rivals, at most 5 kJ more than that.", "volume_cubic_angstrom_per_atom": 17.446, "density_g_per_cm3": 8.629, "structure_before_relaxing": {"cell_angstrom": [[6.5576, 0.0, 0.0], [1.6119, 6.9785, 0.0], [2.4712, 1.7806, 7.9926]], "symbols": ["Ni", "Ni", "Ni", "Ga", "Sn", "Sn", "Sn", "Ni", "Ni", "Ni", "Sn", "Sn", "Sn", "Sn", "Ni", "Ni", "Ni", "Sn", "Sn", "Sn", "Sn"], "fractional_positions": [[0.0, 0.0, 0.0], [0.9901, 0.673, 0.8976], [0.34323, 0.99367, 0.43573], [0.63027, 0.55743, 0.09897], [0.70307, 0.10923, 0.23437], [0.971, 0.3426, 0.8002], [0.36233, 0.32407, 0.53313], [0.66667, 0.33333, 0.66667], [0.65677, 0.00633, 0.56427], [0.0099, 0.327, 0.1024], [0.29693, 0.89077, 0.76563], [0.36973, 0.44257, 0.90103], [0.63767, 0.67593, 0.46687], [0.029, 0.6574, 0.1998], [0.33333, 0.66667, 0.33333], [0.32343, 0.33967, 0.23093], [0.67657, 0.66033, 0.76907], [0.9636, 0.2241, 0.4323], [0.0364, 0.7759, 0.5677], [0.30433, 0.00927, 0.13353], [0.69567, 0.99073, 0.86647]]}, "structure_after_relaxing": {"cell_angstrom": [[6.5582, -0.024, 0.0155], [1.5865, 6.9637, -0.0034], [2.4838, 1.761, 8.0198]], "symbols": ["Ni", "Ni", "Ni", "Ga", "Sn", "Sn", "Sn", "Ni", "Ni", "Ni", "Sn", "Sn", "Sn", "Sn", "Ni", "Ni", "Ni", "Sn", "Sn", "Sn", "Sn"], "fractional_positions": [[-0.00216, 0.00142, 0.00059], [0.98273, 0.66921, 0.90083], [0.34293, 0.99431, 0.43524], [0.63364, 0.55444, 0.09501], [0.70084, 0.11955, 0.2334], [0.96756, 0.34514, 0.80505], [0.36401, 0.32461, 0.53327], [0.66732, 0.3316, 0.66942], [0.65721, 0.00604, 0.56371], [0.01038, 0.32851, 0.10369], [0.29402, 0.88907, 0.76524], [0.373, 0.44449, 0.90693], [0.63543, 0.67673, 0.46613], [0.02501, 0.65643, 0.19716], [0.34058, 0.66213, 0.32454], [0.33108, 0.34707, 0.2292], [0.67475, 0.65978, 0.77], [0.96622, 0.22444, 0.43255], [0.03788, 0.77327, 0.56456], [0.30326, 0.00894, 0.13515], [0.69433, 0.98284, 0.86834]]}, "additives_sites": "One ordered arrangement, the lowest that the learned potential PET-MAD found on relaxing candidates. It also gave the starting volume.", "unused_percentage": "Where the design's additive is \"none\", nothing is added, and the percentage beside it has no effect.", "run_times": ["search of arrangements with the learned potential PET-MAD (21 atoms): 23 s on 16 vCPUs (Intel Xeon).", "r²SCAN relaxation of the cell, 2 runs (21 atoms): 743 to 1,107 s each on 16 vCPUs (AMD EPYC).", "r²SCAN bands in the DFT code (21 atoms): 146 s on 16 vCPUs (AMD EPYC)."]}